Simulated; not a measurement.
{"formula": "CaMgB2O5", "space_group": "P2_1/c", "property": "band gap under pressure", "method": {"name": "r²SCAN, from cells of slightly less and more volume with the shape and atoms relaxed, at 0 K", "program": "dft", "known_error": "In our tests of r²SCAN on nine mostly stiff crystals without moments, the gap's dE/d ln V was on average 1.0 eV from the measured one and its dE/dP 7 meV per GPa, though a soft crystal's error per GPa can be many times that."}, "notes": ["The remaining notes are on the crystal's structure and ground state.", "The gap in r²SCAN is typically 20 to 30% too narrow, by our tests."], "structure": {"cell": {"a": 12.314, "b": 11.057, "c": 5.485, "beta": 101.57}, "sites": [["Ca", "4e", 0.0904, 0.127, 0.1541], ["Ca", "4e", 0.4067, 0.6185, 0.3708], ["Mg", "4e", 0.2376, 0.6277, 0.748], ["Mg", "4e", 0.2638, 0.1275, 0.7539], ["B", "4e", 0.011, 0.6199, 0.8525], ["B", "4e", 0.174, 0.6246, 0.2019], ["B", "4e", 0.3271, 0.1171, 0.2894], ["B", "4e", 0.4909, 0.1243, 0.6267], ["O", "4e", 0.0582, 0.6287, 0.1098], ["O", "4e", 0.07, 0.5827, 0.6836], ["O", "4e", 0.0957, 0.1578, 0.7143], ["O", "4e", 0.2186, 0.6984, 0.394], ["O", "4e", 0.2394, 0.5495, 0.0966], ["O", "4e", 0.2689, 0.1964, 0.4038], ["O", "4e", 0.2741, 0.0442, 0.1017], ["O", "4e", 0.4044, 0.6684, 0.8157], ["O", "4e", 0.4328, 0.094, 0.8032], ["O", "4e", 0.4428, 0.1106, 0.37]], "relaxed_in": "r²SCAN", "starting_structure": "a measured one from the Crystallography Open Database"}, "values": {"gap_slope_with_pressure_meV_per_GPa": 70.4, "gap_slope_with_log_volume_eV": -7.46, "least_direct_gap_slope_with_log_volume_eV": -7.46, "hydrostatic_bulk_modulus_GPa": 106}, "ground_state": {"method": "r²SCAN", "program": "dft", "energy_above_hull_meV_per_atom": 0, "band_gap_eV": 6.25, "magnetic_order": "none"}, "notes_on_the_results": {"notes": ["With 2% less and more volume (steps of 0.02 in ln V), and the shape and atoms relaxed, the pressure changes by +2.22 and −2.02 GPa, which is a bulk modulus of 106 GPa. Each 1% of volume changes a by 0.17%, b by 0.45% and c by 0.41%, and the angles too.", "The r²SCAN gap changes by +150 meV when squeezed and by −149 meV when stretched, so dE/d ln V is −7.46 eV and dE/dP is 70.4 meV per GPa.", "The gap stays direct, so the least direct gap has nearly the same slope."]}, "run_times": {"this_property": ["r²SCAN relaxation in a fixed cell, 7 runs (72 atoms, 56 k-points): from 53 s (3 steps) to 96 s (6 steps) on 16 vCPUs (AMD EPYC), summing to 8.7 min.", "r²SCAN single point with band energies, 3 runs (72 atoms, 16 k-points, bands at 27 k-points): 26 to 30 s each on 16 vCPUs (AMD EPYC), summing to 82 s.", "Together these used 2.7 vCPU-hours."]}}